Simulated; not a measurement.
{"formula": "YFe4As2", "space_group": "P4_2/mnm", "property": "electric field gradients and quadrupole couplings", "method": {"name": "r²SCAN", "program": "dft", "known_error": "In our tests on 74 crystals, none a known magnet or with a U, 83 quadrupole couplings lay typically 10% from the measured ones, but small ones can be far off, and in four salts with nearly degenerate d orbitals Fe's Mössbauer splittings were mostly 1.6 to 3 times too large."}, "notes": ["The gradients are for atoms at rest. Vzz is the tensor's principal value of largest size. A coupling is the size of eQVzz/h, for the isotope's tabulated quadrupole moment Q (Stone, IAEA, INDC(NDS)-0833, 2021).", "The gradients are those of the magnetic state, whose order, uneven filling of the orbitals or slight distortion can give a site a gradient or an asymmetry that the structure's symmetry forbids. Where it makes a site's atoms differ, the largest is given. An NQR line leaves out the hyperfine field of that order, which would split it.", "The remaining notes are on the crystal's structure and ground state.", "r²SCAN puts the magnetic metals Cr, Fe and Co too low in energy beside many of their compounds, so one that has been made can seem unstable, most of all where that element is among its competing phases.", "r²SCAN can give a metal moments that are too large, or that the real one lacks, and can choose the wrong order."], "caution": "Some of these results are doubtful; see the notes after them.", "values": {"sites": {"Y": {"Vzz_1e21_V_per_m2": 1.76, "asymmetry": 0.28}, "Fe": {"Vzz_1e21_V_per_m2": 1.7, "asymmetry": 0.15}, "As": {"Vzz_1e21_V_per_m2": 4.27, "asymmetry": 0.37, "Vzz_axis": "at right angles to c", "isotope": "75As", "quadrupole_coupling_size_MHz": 32.1, "highest_NQR_line_MHz": 16.4}}}, "structure": {"cell": {"a": 7.565, "c": 3.724}, "sites": [["Y", "2a", 0, 0, 0], ["Fe", "8i", 0.15, 0.5828, 0], ["As", "4f", 0.2861, 0.2861, 0]], "relaxed_in": "r²SCAN", "starting_structure": "a guess, made by putting other elements into another crystal's structure, and relaxing or resizing it with learned potentials"}, "ground_state": {"method": "r²SCAN", "program": "dft", "energy_above_hull_meV_per_atom": 106, "magnetic_order": "ferromagnetic"}, "notes_on_the_results": {"notes": ["By Löwdin's projections, As's p orbital along the axis of Vzz holds 1.34 electrons, and the two across it 1.39 each on average. These counts move charge from anions to cations, so they compare only between sites with like neighbours, and to about 0.03 electron. In our tests an imbalance of under 0.2 electron followed the gradient poorly.", "At Y and Fe, a coarser mesh of k-points may change the gradient by up to a quarter, or by 0.04 × 10²¹ V/m² where it is small."]}, "run_times": {"this_property": ["r²SCAN single point with electric field gradients, 2 runs (14 atoms, spin-polarised): 28 s (400 k-points) and 50 s (882 k-points) on 16 vCPUs (AMD EPYC).", "r²SCAN single point (14 atoms, 400 k-points, spin-polarised): 30 s on 16 vCPUs (AMD EPYC).", "Together these used 29 vCPU-minutes."]}}